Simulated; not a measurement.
{"formula": "La3RhIrPtSn3", "space_group": "P-6", "property": "Mössbauer parameters", "of": {"nucleus": "119Sn"}, "method": {"name": "r²SCAN", "program": "dft", "known_error": "In our tests its isomer shifts missed 27 measured ones by 0.12 mm/s on average, and its splittings were typically a quarter off, and too large for tin(II)."}, "notes": ["The parameters are for atoms at rest. Velocities are for the γ ray of 23.87 keV. The splitting has the sign of eQVzz, for the excited level's tabulated quadrupole moment Q of −132 mb (Stone, IAEA, INDC(NDS)-0833, 2021).", "The isomer shift is against CaSnO₃ or SnO₂, from the density at the nucleus by a straight line that is fitted to the measured shifts of 27 sites. How well it ranks similar crystals hasn't been tested.", "Spin–orbit coupling is left out, which can move the gradients at and beside Ir, Pt and Sn. In our tests it moved some heavy elements' by next to nothing, and Bi's in Bi₂Se₃ by over half.", "Where the asymmetry is near 1, the signs and Vzz's axis say little."], "values": {"sites": {"Sn": {"isomer_shift_mm_per_s": 1.8, "quadrupole_splitting_mm_per_s": 0.96, "Vzz_1e21_V_per_m2": -10.4, "asymmetry": 0.81, "Vzz_axis": "along c"}}}, "structure": {"cell": {"a": 7.591, "c": 4.209}, "sites": [["La", "3j", 0.0061, 0.4202, 0], ["Rh", "1a", 0, 0, 0], ["Ir", "1d", "1/3", "2/3", 0.5], ["Pt", "1f", "2/3", "1/3", 0.5], ["Sn", "3k", 0.0031, 0.7577, 0.5]], "relaxed_in": "r²SCAN", "starting_structure": "a calculated one from the Open Quantum Materials Database"}, "ground_state": {"method": "r²SCAN", "program": "dft", "energy_above_hull_meV_per_atom": 0, "magnetic_order": "none"}, "notes_on_the_results": {"notes": ["By Löwdin's projections, Sn's valence shell holds 1.36 s and 2.80 p electrons, of which the p orbital along the axis of Vzz holds 1.01 electrons, and the two across it 0.90 each on average. These counts move charge from anions to cations, so they compare only between sites with like neighbours, and to about 0.03 electron. In our tests an imbalance of under 0.2 electron followed the gradient poorly. In a few test crystals an s electron was worth about +3.6 mm/s of shift, and a p electron −0.4."]}, "run_times": {"this_property": ["r²SCAN single point with electric field gradients, 2 runs (9 atoms): 19 s (1,125 k-points) and 32 s (2,420 k-points) on 16 vCPUs (AMD EPYC).", "r²SCAN single point (9 atoms, 588 k-points): 46 s on 4 vCPUs (AMD EPYC).", "Together these used 17 vCPU-minutes."]}}